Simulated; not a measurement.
{"formula": "Zr5NbRu6", "space_group": "Immm", "property": "relaxed structure and formation energy", "method": {"name": "r²SCAN", "program": "dft", "known_error": "On alloys and other crystals with few anions or none in our tests, it missed measured formation enthalpies by 0.05 eV per atom and volumes by 1.5% on average. Its competing phases and elements may have used any of our builds. Put on one zero, their energies agreed within 0.13 meV per atom in nine of ten, but about one magnetic run in fifty ended in another state."}, "notes": ["A learned potential took the relaxation's first steps, and DFT finished it. No distortion of lower symmetry was looked for, except any that an order of spins or orbitals brings, so the crystal may be unstable against one.", "The hull is built from a list of measured and predicted phases of these elements, in the same method. Most of those were relaxed by a learned potential and then loosely by DFT, which in a few left the potential's cell as it was.", "In our tests the cohesive energies of 22 transition metals missed by 0.4 eV per atom on average, and a compound carries its elements' errors in proportion.", "The states at the Fermi level are averaged over about 0.1 eV.", "A label such as Zr1 counts that element's sites, in the structure's order.", "The formation energy is relative to ω-Zr (lower in r²SCAN than its usual form), bcc Nb and hcp Ru.", "Our list of phases has no other structure of this formula, so none was compared."], "structure": {"cell": {"a": 4.584, "b": 6.481, "c": 13.75}, "sites": [["Zr", "2a", 0, 0, 0], ["Zr", "4i", 0, 0, 0.335], ["Zr", "4j", 0.5, 0, 0.1671], ["Nb", "2d", 0.5, 0, 0.5], ["Ru", "4h", 0, 0.2457, 0.5], ["Ru", "8l", 0, 0.2524, 0.1645]], "relaxed_in": "r²SCAN", "before_relaxation": {"source": "a calculated one from the Alexandria database", "space_group": "Immm", "cell": {"a": 4.623, "b": 6.508, "c": 13.818}, "sites": [["Zr", "2a", 0, 0, 0], ["Zr", "4i", 0, 0, 0.3347], ["Zr", "4j", 0.5, 0, 0.167], ["Nb", "2d", 0.5, 0, 0.5], ["Ru", "4h", 0, 0.2454, 0.5], ["Ru", "8l", 0, 0.2525, 0.1644]]}}, "values": {"formation_energy_eV_per_atom": -0.634, "energy_above_hull_meV_per_atom": 17, "cohesive_energy_eV_per_atom": 6.69, "band_gap_eV": 0.0, "states_at_fermi_level_per_eV_per_atom": 0.41, "unenhanced_sommerfeld_coefficient_mJ_per_K2_per_mol_of_atoms": 0.97, "density_g_per_cm3": 9.39, "volume_Å3_per_atom": 17.02, "magnetic_order": "none", "dimensions_of_bonding": 3, "is_polar": false, "nearest_neighbours_Å": {"Nb–Ru": 2.77, "Zr–Ru": 2.77}, "neighbours": {"Zr1": "8 Ru (4 at 2.79 and 4 at 2.82 Å), 2 Nb at 3.24 Å and 4 Zr at 3.25 Å", "Zr2": "8 Ru (2 at 2.77, 4 at 2.80 and 2 at 2.86 Å), 2 Nb at 3.22 Å and 4 Zr (2 at 3.24 and 2 at 3.25 Å)", "Zr3": "8 Ru (6 at 2.82 and 2 at 2.83 Å) and 6 Zr (2 at 3.24 and 4 at 3.25 Å)", "Nb": "8 Ru (4 at 2.77 and 4 at 2.79 Å) and 6 Zr (4 at 3.22 and 2 at 3.24 Å)", "Ru1": "6 Zr (2 at 2.77, 2 at 2.82 and 2 at 2.83 Å), 2 Nb at 2.79 Å and 6 Ru (1 at 3.19, 4 at 3.22 and 1 at 3.30 Å)", "Ru2": "1 Nb at 2.77 Å, 7 Zr at 2.79 to 2.86 Å and 6 Ru at 3.21 to 3.28 Å"}, "lowest_mixture_of_other_formulas": [{"formula": "ZrRu", "space_group": "Pm-3m", "share_of_atoms": 0.833, "formation_energy_eV_per_atom": -0.72, "structure_is_from": "the Materials Project"}, {"formula": "NbRu", "space_group": "Immm", "share_of_atoms": 0.167, "formation_energy_eV_per_atom": -0.309, "structure_is_by_analogy": true}], "energy_above_that_mixture_meV_per_atom": 17}, "notes_on_the_results": {"notes": ["The relaxed crystal is itself among the listed phases, one from Alexandria.", "No lower state came from starting with parallel spins."]}, "run_times": {"relaxation_and_ground_state": ["The learned potential PET-MAD, first guess at the structure, which DFT may not use (12 atoms): 11 s on 4 vCPUs (AMD EPYC).", "r²SCAN single point, 4 runs (12 atoms): from 9 s (160 k-points, light settings) to 22 s (48 k-points, spin-polarised) on 4 vCPUs, summing to 71 s.", "r²SCAN single point (12 atoms, 480 k-points): 13 s on 16 vCPUs (AMD EPYC).", "r²SCAN relaxation (12 atoms, 192 k-points, 5 steps): 12 s on 16 vCPUs (AMD EPYC).", "r²SCAN single point with band energies (12 atoms, 240 k-points, bands at 194 k-points): 18 s on 16 vCPUs (AMD EPYC).", "Together these used 17 vCPU-minutes."]}}